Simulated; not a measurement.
{"film": "ScSi", "face": "ScSi(010)", "precursor": "Sc(acac)3", "co_reactants": ["SiHCl3", "H2"], "abbreviations": {"Hacac": "acetylacetone (enol), C5H8O2", "acac": "acetylacetonate, C5H7O2"}, "about": "A calculated cycle of thermal atomic layer deposition (ALD), in growth on one face of the film itself, so it says nothing of nucleation on another material. Its values are calculated, and use a measurement only where they say so. The precursor and the process may never have been tried, and volatility wasn't calculated. * marks an adsorbed species, (g) a gas and (s) a solid. Formulas show which atoms are joined, and no multiple bonds.", "caveat": "In rev-vdW-DF2's tests of this slab with Cl, CO and an adatom, a finer k-mesh than the energies' moved an energy of adsorption by up to 0.01 eV (0.6%), a wider cell (where the site was the same) by 0.007 eV (0.3%), and more held layers by 0.02 eV (1.1%), where the percentages are of those energies' mean size. Its low work function can bring the program's warning of density in the vacuum, but 7.5 Å more vacuum moved the energies of HN(CH₃)₂, CH₃ and Br by at most 0.001 eV (0.1% of their binding).", "series": ["Thermal ALD on ScSi(010) with SiHCl3 and then H2, in which the metal's precursor changes", "Thermal ALD on ScSi(010) from Sc(acac)3, in which the co-reactant changes", "Thermal ALD from Sc(acac)3 and SiHCl3 and then H2, in which the film or its face changes"], "conditions": "Sc(acac)3 at 10 Pa for 2 s, then SiHCl3 at 100 Pa for 10 s, then H2 at 100 Pa for 10 s, each followed by 5 s in vacuum.", "method": {"slab": "The slab was cut from the crystal at rev-vdW-DF2's lattice (a = 3.975, b = 9.870, c = 3.658 Å), and is 7.6 Å thick, with its lowest 50% of atoms held and Sc and Si outermost. In rev-vdW-DF2 it had the lowest surface energy of 26 endings of 9 low-index faces that aren't polar, each in its smallest cell, at chemical potentials midway between those of the film's equilibria with its two neighbouring solids.", "dft": "Plane-wave PAW DFT in our DFT code. Each adsorbed fragment and each step was calculated alone on a slab about 11 to 14 Å wide. Learned potentials proposed poses and paths, and rev-vdW-DF2 gave the structures and the adsorbates' harmonic vibrations. r²SCAN+rVV10, optB88-vdW and RPBE are single points on those. optB88-vdW is close kin to rev-vdW-DF2, so their agreement shows little. RPBE has no dispersion, and can leave a molecule unbound on those structures, which acts as a false barrier to its landing, so its kinetics means little for bulky precursors.", "network": "The steps were listed by rule: the loss of each ligand, the scissions of small fragments, chosen transfers of H and of ligands, and the ways to volatile products. A step outside that list may be faster. A metal complex or silane that any of our cycles doses is taken only in the pose in which it lands, even where a step makes it on the face. Some have a form that is lower by 0.2 to about 2 eV, so such a step can be far too slow. A larger ligand breaks down only by the one or two routes that a rough search with the learned potential PET-MAD found easiest, and takes H in one order. That choice matters: for one Ru precursor, adding other cycles' carbon fragments cut the growth 7 to 600 times, and the precursor's own deposition thousands of times.", "rates": "Harmonic transition-state theory, on the adsorbates' own modes less a saddle's lowest, with those under 50 cm⁻¹ raised to that, and ideal gases with their full entropy. There's no tunnelling, and equivalent paths count once. Diffusion and a molecule's landing in its adsorbed state are assumed to have no barrier. An atom joins or leaves a solid, with no barrier, as a bare adatom. On a flat face a lone one usually lies well above the solid, so the last ligand may leave more easily at a real step or island. A metal atom can also do so with one of the face's O, as at a kink, and in a further run with one halogen. Either can give etching, which may or may not be real. Where DFT's layers of a compound film's own elements, or of Al or Zn, gather into islands, atoms also pass straight between those and the solids, which can speed etching as well as growth, though a step's values are a lone adatom's. Other atoms first have to leave theirs.", "simulation": "Our own mean-field rate equations, with 15 sites a nm² and nothing fitted to measurements, ran from the clean face for up to 100 cycles. Residues can go on building up for thousands, so even a growth that isn't marked as still changing may later fall, or stop. By-products never return, one with a metal, Si or B but no C or H leaves no faster than its vapour pressure in that functional allows (where it isn't also a reactant, and the calculated solids and 100 Pa of O2 can make it up; RPBE's is often many powers of ten above the others', and can give false etching), and the face keeps its structure. In a cycle, residues stay on top and block the face, and a solid that their chemical potentials favour is only noted. The precursor was also run by itself, on the steps that all its cycles on this face share, and once more with its metal's carbides, nitrides, oxides and phosphides free to grow and one atomic layer of the film within reach. Any carbon of its own can also become graphite, with no barrier, in a third such run, and in no other. In those three its own O, and its N except on a nitride, are crowded as its other fragments are. No other solid has a surface of its own, so the model can miss the growth of an oxide that ends a real window. The cycles ended sooner only where they repeated exactly, or were very slow to integrate. Any others are marked as still changing if their deposit varied by over 5% plus 0.005 atoms a nm² in the last 30, unless they swing. A swing's mean can depend on the time steps. The metal and each calculated compound of the film's two elements can grow, with no barrier to nucleation or to mixing, though a bare metal atom reaches a compound only through its pure solid, and one atomic layer of the earlier film can react in each cycle, or in the whole of a reactant's run by itself. Many windows rest on that depth. Si or B that nothing takes up stays adsorbed, so its dose limits itself by assumption. Bare foreign adatoms that are under 1e-20 a site name no solid, unless the face also holds islands of them, or bare carbon chains.", "crowding": "A fragment's binding weakens as in DFT's layers of it, or of one with the same two or more atoms other than H, and steeply beyond the densest, which a small cell can make too sharp for a large ligand. Any other, and NH3, is raised by the layer's spreading pressure times its van der Waals footprint, and if it's volatile by at most its binding. Any attraction in DFT's layers is left out, unless single atoms gather into islands. A gas with a calculated vapour pressure counts as volatile above 1e-4 Pa, a sharp switch that can itself start or stop the growth. Only this cycle's own layers lend their curves, so another cycle on this face may crowd the same fragment differently. A molecule that may lie on top of the layer takes almost no room, so one that evaporates slowly can pile up past a layer. A metal complex's saddle is raised as its reactants are, and any other by the mean of its two sides. There are no hydrogen bonds between unlike species, so NH3 and H2O are hindered too much. In 5678 of our rev-vdW-DF2 calculations of a fragment or a saddle in a layer of another, made after this rule was chosen, the mean rise was 0.52 eV, and 0.80 eV by this rule, whose mean error was 0.50 eV (77% of the rises' mean size). 40% of those layers were of O, CO, Cl or F, and 75% on pure metals. A full layer can jam, since a step's products need their whole size in it, which can give a false lack of growth. Growth can be very sensitive to those sizes: making one residue 7% smaller cut one cycle's a hundredfold, and giving fragments that differ only in H their own sizes, in place of one, moved some onsets by over 200 K, in several functionals alike. The model also assumes that H crowds only H, that bare metal atoms crowd only each other, that a co-reactant's own O, N, halogen, Si, B, Al or Zn species crowd only each other (but for O beside a halide or oxide precursor), and that all the rest crowd each other. In DFT's layers those groups do crowd each other. The assumption stands in for a real layer's defects and for reactions on top of it, so the groups' amounts can add up to more than a real face holds. One further run has a single group. Where a layer was calculated in two cells, and its lone fragment binds more strongly in the wider one than in the narrower, that gain is left out, as is any smaller repulsion."}, "checks_against_measurements": ["This model missed our pass mark against published processes (70% of each outcome right, and temperatures within 50 K, better than guessing their median and 75% in order). So did an earlier version, whose cases guided its changes. It ran at its own doses, on flat faces, and is fitted to no case, but wasn't built blind to any. Growth counted, self-limited or not, at any temperature that the paper tried, unless one foreign solid stayed favoured. The figures are rev-vdW-DF2's. Its new cases are too few for a pass. Of 6 processes that grew the metal, it grew it in 3, but all of those are just old cases with one more dose. In 6 that grew an oxide or a nitride, it grew no metal, but nothing else either. For 7 precursors, its temperatures of decomposition were a mean 219 K from the published ones (42% of the absolute temperature; +162 K with its sign), or 120 K (23%; +40 K) if their carbon can become graphite, against 85 K for guessing their median. Many of the published ones are only upper bounds, and one is disputed. On the old cases, which are no test of the changes, it grew the metal in 19 of the 24 that did (RPBE in 4, and rev-vdW-DF2 in 2 if every adsorbate crowds every other), and wrongly in 3 of the 11 that didn't. It was off by 78 K (16%; +58 K) in 18 lowest reported temperatures of growth, against 47 K for guessing, and by 267 K (50%; +255 K) in 8 of decomposition, or 126 K (24%; +37 K) with graphite, against 86 K. Temperatures outside 50 to 650 °C count as those ends, and without graphite 9 of the 15 precursors didn't decompose below 650 °C. Most of the processes that grew the metal burn the ligands of Ru, Rh or Ir, and none confirms the model's growth from a chloride, or of a silicide or an aluminide.", "The model also missed our pass mark on published processes for Co, Cu, Ni, Pt, W and four nitrides, with no silicide or aluminide among them. They were listed beforehand, but the model was then changed after runs on closely related cycles, and a few weren't calculated. In rev-vdW-DF2 it grew the metal in 13 of 15 that did (7 if every adsorbate crowds every other, and 4 in RPBE), though two of those were only a Cu precursor's own decomposition. The count stayed at 13 until more of nitrogen's steps were added, which made it 14, but that came after these results had been seen, so the gain is no test. It grew the metal in just 2 of 12 more that had been set aside as poorer tests. It grew a conducting nitride in 2 of 10 that did, and only from 450 °C. Of 28 that gave an oxide, another nitride or nothing, it wrongly grew the conductor in 11 (4 with that crowding), and nothing in 14. With O₂ or O₃ as the only co-reactant, all 12 processes of Co, Cu, Ni and W really gave oxides, but it gave the metal in 7. It was off by a mean 122 K (23% of the absolute temperature; +89 K with its sign) in 11 lowest reported temperatures of growth, most of all on the nitrides, against 79 K for guessing their median. In 11 temperatures of decomposition, many only bounds and none on Cu or Ni, it was off by 264 K (51%; +264 K), or 135 K (26%; +84 K) with graphite, against 66 K. Those figures count as 650 °C the 2 that didn't grow below that, and the 7 that didn't decompose (1 with graphite).", "Against the tabulated enthalpies of 26 whole reactions of 12 precursors (halides, carbonyls and RuO₄), for each molecule of precursor, the mean absolute error was 1.57 eV (47% of the mean size) in rev-vdW-DF2, 1.59 (47%) in r²SCAN+rVV10, 1.94 (57%) in optB88-vdW and 1.76 (52%) in RPBE. Every one was too far uphill in every method, so the methods' spread doesn't show this error. VASP repeated three of them in all but RPBE, and was a further 0.05 to 0.36 eV uphill (2% to 13% of the error). In rev-vdW-DF2, 93 differences between them of over 0.3 eV (5.1 on average) were 15% off, and 95% had the right sign. So rev-vdW-DF2 missed our pass mark (0.5 eV and 15%). For 3 that burn two precursors' ligands, the mean absolute error was 5.53 eV (8.9% of the mean size) in rev-vdW-DF2, 4.46 (7.1%) in r²SCAN+rVV10, 5.67 (9.1%) in optB88-vdW and 4.88 (7.8%) in RPBE. So rev-vdW-DF2 missed our pass mark (the same).", "Against 15 barriers of small molecules on Ru, Rh, Ir and NiAl, derived from measurements (three are those of functionals that match molecular beams, one of them RPBE), the mean absolute error was 0.41 eV (46% of the mean size) in rev-vdW-DF2, 0.50 (55%) in r²SCAN+rVV10, 0.35 (39%) in optB88-vdW and 0.16 (18%) in RPBE. On average rev-vdW-DF2 put the 7 from the gas 0.56 eV (77%) too low, the 5 splittings on the surface 0.29 eV (31%) too low and the 3 recombinations 0.28 eV (22%) too high. In rev-vdW-DF2, 29 differences between them of over 0.2 eV (0.87 on average) were 58% off, and 86% had the right sign. So rev-vdW-DF2 missed our pass mark (0.2 eV and 25%, with differences under 50% off and 85% right in sign). RPBE met it. Trends between faces are barely tested. No measured case had a halogen, a precursor or a large ligand, or was on Mo or a silicide.", "Against 9 binding energies of H, O and small molecules on Ru, Rh and Ir, derived from measurements, the mean absolute error was 0.33 eV (29% of the mean size) in rev-vdW-DF2, 0.49 (43%) in r²SCAN+rVV10, 0.33 (29%) in optB88-vdW and 0.29 (25%) in RPBE. In rev-vdW-DF2, all of them were too strong. RPBE's error is mostly that of NH₃ and two alkanes, which it binds too weakly or not at all. In rev-vdW-DF2, 7 differences between them of over 0.2 eV (0.61 on average) were 25% off, and 100% had the right sign. So rev-vdW-DF2 missed our pass mark (0.2 eV and 25%, with differences under 50% off and 85% right in sign). Trends between faces are barely tested. No measured case had a halogen, a precursor or a large ligand, or was on Mo or a compound."], "this_network": {"fragments": 105, "steps": {"with a saddle": 127, "with no saddle on their lowest proposed path": 6, "with an estimated top": 8, "dropped, since a fragment of theirs falls apart by itself": 4, "left out for want of a value": 3}, "layers": 16, "left_out": ["H2O* + Cl* → HCl* + OH*", "SiCl* + H* → HCl* + Si*", "SiHCl* → SiCl* + H*"]}, "how_steps_are_given": "Each functional's list is the reaction energy and the barrier (electronic, in eV), and log10 of the rate constant per second at 200, 300 and 400 °C. All are for the bare face, and count from reactants that lie apart, so crowding changes them. A rate is the constant times each reactant's coverage, and a landing's is for one site at its dose's pressure. The bonds and the prefactor are rev-vdW-DF2's, and the prefactor goes with the electronic barrier at 300 °C. The lists of fastest steps rank only scissions, chosen transfers and desorption, and not additions or most other reverse steps, which may be faster.", "cycle": {"simulation": "rev-vdW-DF2's at 550 °C", "outcome": "self-limited growth, with solid Sc2O3 favoured", "its last cycle's balance for each Sc atom, to two figures, without traces but with side reactions, which an endless supply of gas can make huge": "1.9 Sc(acac)3(g) + 90000 SiHCl3(g) → ScSi(s) + 0.93 ScCl3(g) + 58 SiCl4(g) + 90000 SiCl2(g) + 0.14 C2H4(g) + 8.3 C2H2(g) + 12 CO(g) + 70 H2(g) + 0.35 CH4(g) + 90000 HCl(g)", "doubt": "For its gases to leave at 550 °C, the model's crowding has to weaken their binding: SiCl4's by at least 1.5 eV. On a real face they may stay, or react in another way.", "route": "One closed route along that cycle's net flows, for one unit of ScSi. Others run beside it, so its net reaction needn't be the balance. On balance this route takes up no H2.", "net": {"reaction": "Sc(acac)3(g) + SiHCl3(g) → ScSi(s) + 9/2 C2H2(g) + 6 CO(g) + 5 H2(g) + 3 HCl(g)", "electronic energy, and free energy at 200, 300 and 400 °C with each gas at 1 bar, in eV": {"rev-vdW-DF2": [27.18, 13.51, 11.11, 8.69], "r²SCAN+rVV10": [29.22, 15.55, 13.15, 10.74], "optB88-vdW": [26.97, 13.3, 10.89, 8.48], "RPBE": [24.21, 10.54, 8.13, 5.72]}, "agreement": "The functionals agree on the sign at 300 °C, where they differ by up to 5.02 eV, or 46% of its mean size.", "by_other_methods": {"about": "Enthalpy at 298 K, partly from measurement. The gases and the solid's free atoms are in each method, in Gaussians, with rev-vdW-DF2's vibrations. The atoms condense by their elements' measured enthalpies of sublimation (CRC Handbook, 2000), and a compound forms from its elements in rev-vdW-DF2. It has no spin–orbit coupling, whose lowering of a heavy atom would put deposition further downhill. No rate or simulation uses it. Against the tabulated enthalpies of 12 reductions of gaseous halides and oxides by H₂, the mean absolute error was 0.46 eV (20% of the mean size) in ωB97M-V, 0.55 (23%) in ωB97M(2) and 0.35 (15%) in CCSD(T). So ωB97M-V missed our pass mark (0.5 eV and 15%). On the 26 reactions by which the slabs' methods were checked, the mean absolute error was 0.72 eV (21% of the mean size) in ωB97M-V, 0.85 (25%) in ωB97M(2) and 0.32 (9.4%) in CCSD(T). On the 3 that burn ligands, the mean absolute error was 1.68 eV (2.7% of the mean size) in ωB97M-V, 1.68 (2.7%) in ωB97M(2) and 0.32 (2.1%) in CCSD(T) (on the 1 that gave a value). No scored case had Rh or Ir.", "enthalpy_at_25_°C_eV": {"ωB97M-V": 23.41, "ωB97M(2)": 23.04}}}, "doses": [{"dose": "Sc(acac)3", "sum": "Sc(acac)3(g) → Sc(CH3C(O)CHC(CH2)O)(acac)* + CCCC* + CO(g) + 4 H2(g) + O*", "steps": [{"step": "Sc(acac)3(g) → Sc(acac)3*", "rev-vdW-DF2": [-5.42, 0.0, 3.6, 3.6, 3.6], "r²SCAN+rVV10": [-5.61, 0.0, 3.6, 3.6, 3.6], "optB88-vdW": [-5.84, 0.0, 3.6, 3.6, 3.6], "RPBE": [-2.2, 0.0, 3.6, 3.6, 3.6]}, {"step": "Sc(acac)3* → Sc(CH3C(O)CHC(CH2)O)(acac)2* + H*", "rev-vdW-DF2": [-0.34, 0.74, 6.8, 7.9, 8.8], "r²SCAN+rVV10": [-0.44, 0.74, 6.8, 7.9, 8.8], "optB88-vdW": [-0.41, 0.76, 6.6, 7.7, 8.6], "RPBE": [-0.27, 0.88, 5.3, 6.7, 7.7], "bonds_at_the_saddle": "C–H 1.70 Å", "log10_prefactor": 14.5}, {"step": "Sc(CH3C(O)CHC(CH2)O)(acac)2* → Sc(acac)2* + CH3C(O)CHC(CH2)O*", "rev-vdW-DF2": [-0.99, 0.8, 4.4, 5.9, 6.9], "r²SCAN+rVV10": [-0.99, 0.96, 2.7, 4.5, 5.7], "optB88-vdW": [-0.93, 0.83, 4.1, 5.6, 6.7], "RPBE": [-1.01, 0.62, 6.3, 7.4, 8.2], "bonds_at_the_saddle": "Sc–O 4.12 Å", "log10_prefactor": 12.9}, {"step": "Sc(acac)2* → Sc(CH3C(O)CHC(CH2)O)(acac)* + H*", "rev-vdW-DF2": [-0.4, 0.81, 5.7, 7.0, 7.9], "r²SCAN+rVV10": [-0.47, 0.87, 5.1, 6.5, 7.5], "optB88-vdW": [-0.43, 0.82, 5.7, 7.0, 7.9], "RPBE": [-0.39, 0.89, 4.8, 6.3, 7.3], "bonds_at_the_saddle": "C–H 1.70 Å", "log10_prefactor": 14.1}, {"step": "CH3C(O)CHC(CH2)O* → CH2C(O)CHC(CH2)O* + H*", "rev-vdW-DF2": [-0.09, 0.77, 5.9, 7.0, 7.8], "r²SCAN+rVV10": [-0.08, 0.84, 5.1, 6.4, 7.3], "optB88-vdW": [-0.13, 0.8, 5.6, 6.8, 7.6], "RPBE": [0.09, 1.03, 3.2, 4.8, 5.9], "bonds_at_the_saddle": "C–H 1.70 Å", "log10_prefactor": 13.8}, {"step": "CH2C(O)CHC(CH2)O* → CH2CCHC(CH2)O* + O*", "rev-vdW-DF2": [0.09, 1.64, -3.8, -0.9, 1.2], "r²SCAN+rVV10": [0.17, 1.86, -6.0, -2.8, -0.4], "optB88-vdW": [-0.01, 1.6, -3.2, -0.5, 1.5], "RPBE": [0.09, 1.86, -6.0, -2.7, -0.4], "bonds_at_the_saddle": "C–O 1.81 Å", "log10_prefactor": 13.6}, {"step": "CH2CCHC(CH2)O* → CH2C(O)CHCCH* + H*", "rev-vdW-DF2": [-0.01, 1.08, 2.5, 4.2, 5.5], "r²SCAN+rVV10": [0.04, 1.2, 1.1, 3.1, 4.5], "optB88-vdW": [0.06, 1.2, 1.1, 3.1, 4.5], "RPBE": [0.23, 1.35, -0.5, 1.8, 3.4], "bonds_at_the_saddle": "C–H 1.57 Å", "log10_prefactor": 13.7}, {"step": "CH2C(O)CHCCH* → CH2C(O)CHCC* + H*", "rev-vdW-DF2": [0.26, 1.1, 3.4, 5.2, 6.5], "r²SCAN+rVV10": [0.2, 1.13, 3.1, 5.0, 6.3], "optB88-vdW": [0.14, 1.01, 4.3, 5.9, 7.1], "RPBE": [0.19, 1.09, 3.5, 5.3, 6.5], "bonds_at_the_saddle": "C–H 1.78 Å", "log10_prefactor": 14.9}, {"step": "CH2C(O)CHCC* → CH2CCHCC* + O*", "rev-vdW-DF2": [0.0, 1.35, -0.5, 1.9, 3.6], "r²SCAN+rVV10": [0.09, 1.44, -1.4, 1.2, 3.0], "optB88-vdW": [-0.08, 1.39, -0.9, 1.6, 3.3], "RPBE": [-0.1, 1.56, -2.7, 0.1, 2.1], "bonds_at_the_saddle": "C–O 1.80 Å", "log10_prefactor": 13.8}, {"step": "CH2CCHCC* → CHCCHCC* + H*", "rev-vdW-DF2": [0.14, 1.05, 3.7, 5.4, 6.6], "r²SCAN+rVV10": [0.13, 1.13, 2.8, 4.6, 5.9], "optB88-vdW": [0.11, 1.0, 4.1, 5.7, 6.9], "RPBE": [0.18, 1.02, 4.0, 5.6, 6.8], "bonds_at_the_saddle": "C–H 1.74 Å", "log10_prefactor": 14.6}, {"step": "CHCCHCC* → CCCHCC* + H*", "rev-vdW-DF2": [0.07, 0.92, 4.6, 6.1, 7.2], "r²SCAN+rVV10": [0.06, 0.99, 3.8, 5.5, 6.6], "optB88-vdW": [0.01, 0.9, 4.8, 6.3, 7.3], "RPBE": [0.04, 0.96, 4.2, 5.7, 6.9], "bonds_at_the_saddle": "C–H 1.80 Å", "log10_prefactor": 14.2}, {"step": "CCCHCC* → CHCC* + C2*", "rev-vdW-DF2": [-0.17, 1.14, 1.6, 3.6, 5.1], "r²SCAN+rVV10": [-0.28, 1.15, 1.6, 3.6, 5.1], "optB88-vdW": [-0.17, 1.2, 1.0, 3.1, 4.6], "RPBE": [-0.07, 1.33, -0.4, 2.0, 3.7], "bonds_at_the_saddle": "C–C 1.84 Å", "log10_prefactor": 13.7}, {"step": "CHCC* → C2* + CH*", "rev-vdW-DF2": [0.28, 1.37, -1.5, 1.0, 2.7], "r²SCAN+rVV10": [0.22, 1.41, -1.9, 0.6, 2.4], "optB88-vdW": [0.27, 1.41, -1.9, 0.6, 2.4], "RPBE": [0.32, 1.49, -2.7, -0.1, 1.8], "bonds_at_the_saddle": "C–C 2.10 Å", "log10_prefactor": 13.0}, {"step": "2 C2* → CCCC*", "rev-vdW-DF2": [0.38, 1.1, 0.8, 2.8, 4.2], "r²SCAN+rVV10": [0.47, 1.17, 0.0, 2.1, 3.6], "optB88-vdW": [0.29, 1.16, 0.1, 2.2, 3.7], "RPBE": [0.1, 1.15, 0.2, 2.3, 3.8], "bonds_at_the_saddle": "C–C 1.92 Å", "log10_prefactor": 12.4}, {"step": "CH* → C* + H*", "rev-vdW-DF2": [0.51, 1.23, 0.9, 3.0, 4.5], "r²SCAN+rVV10": [0.59, 1.33, -0.1, 2.2, 3.8], "optB88-vdW": [0.5, 1.21, 1.2, 3.2, 4.7], "RPBE": [0.7, 1.29, 0.3, 2.5, 4.1], "bonds_at_the_saddle": "C–H 1.84 Å", "log10_prefactor": 13.8}, {"step": "C* + O* → CO*", "rev-vdW-DF2": [0.41, 1.06, 1.9, 3.9, 5.2], "r²SCAN+rVV10": [0.43, 1.08, 1.7, 3.7, 5.0], "optB88-vdW": [0.49, 1.05, 2.0, 3.9, 5.3], "RPBE": [0.2, 0.97, 2.8, 4.6, 5.9], "bonds_at_the_saddle": "C–O 1.99 Å", "log10_prefactor": 13.2}, {"step": "CO* → CO(g)", "rev-vdW-DF2": [1.67, 1.67, -1.0, 1.9, 4.0], "r²SCAN+rVV10": [1.74, 1.74, -1.8, 1.3, 3.5], "optB88-vdW": [1.69, 1.69, -1.3, 1.8, 3.9], "RPBE": [1.16, 1.16, 4.4, 6.4, 7.8], "log10_prefactor": 16.6}, {"step": "2 H* → H2*", "times": "4", "rev-vdW-DF2": [0.55, 1.13, 2.1, 4.2, 5.7], "r²SCAN+rVV10": [0.62, 1.21, 1.3, 3.5, 5.1], "optB88-vdW": [0.6, 1.19, 1.5, 3.7, 5.2], "RPBE": [0.55, 1.19, 1.5, 3.7, 5.2], "bonds_at_the_saddle": "H–H 1.36 Å", "log10_prefactor": 14.1}, {"step": "H2* → H2(g)", "times": "4", "rev-vdW-DF2": [0.22, 0.22, 11.9, 12.1, 12.3], "r²SCAN+rVV10": [0.24, 0.24, 11.7, 11.9, 12.1], "optB88-vdW": [0.22, 0.22, 11.8, 12.1, 12.2], "RPBE": [0.05, 0.05, 13.0, 13.1, 13.1], "log10_prefactor": 14.0}]}, {"dose": "SiHCl3", "sum": "Sc(CH3C(O)CHC(CH2)O)(acac)* + SiHCl3(g) + O* → ScSi(s) + 5 CO(g) + 11/2 H2(g) + 3 HCl(g) + 5/2 C2*", "steps": [{"step": "Sc(CH3C(O)CHC(CH2)O)(acac)* → Sc(acac)* + CH3C(O)CHC(CH2)O*", "note": "Its top isn't a converged saddle, but is held where a learned potential's was.", "rev-vdW-DF2": [1.77, 2.2, -10.4, -6.4, -3.6], "r²SCAN+rVV10": [1.78, 2.45, -13.1, -8.6, -5.5], "optB88-vdW": [1.82, 2.2, -10.4, -6.4, -3.6], "RPBE": [1.51, 2.55, -14.2, -9.5, -6.2], "log10_prefactor": 12.9}, {"step": "Sc(acac)* → Sc(CH3C(O)CHC(CH2)O)* + H*", "rev-vdW-DF2": [0.2, 0.8, 5.5, 6.7, 7.6], "r²SCAN+rVV10": [0.3, 0.91, 4.3, 5.7, 6.8], "optB88-vdW": [0.1, 0.81, 5.4, 6.6, 7.5], "RPBE": [0.79, 0.98, 3.5, 5.1, 6.2], "bonds_at_the_saddle": "C–H 1.58 Å", "log10_prefactor": 13.8}, {"step": "Sc(CH3C(O)CHC(CH2)O)* → Sc* + CH3C(O)CHC(CH2)O*", "rev-vdW-DF2": [1.56, 1.9, -7.1, -3.5, -0.9], "r²SCAN+rVV10": [1.59, 1.96, -7.7, -4.0, -1.3], "optB88-vdW": [1.55, 1.86, -6.7, -3.1, -0.6], "RPBE": [1.14, 1.51, -2.9, 0.0, 2.0], "bonds_at_the_saddle": "Sc–O 4.19 Å", "log10_prefactor": 13.3}, {"step": "CH3C(O)CHC(CH2)O* → CH2C(O)CHC(CH2)O* + H*", "times": "2", "values": "as above"}, {"step": "CH2C(O)CHC(CH2)O* → CH2CCHC(CH2)O* + O*", "times": "2", "values": "as above"}, {"step": "CH2CCHC(CH2)O* → CH2C(O)CHCCH* + H*", "times": "2", "values": "as above"}, {"step": "CH2C(O)CHCCH* → CH2C(O)CHCC* + H*", "times": "2", "values": "as above"}, {"step": "CH2C(O)CHCC* → CH2CCHCC* + O*", "times": "2", "values": "as above"}, {"step": "SiHCl3(g) → SiH* + 3 Cl*", "note": "No minimum was found for SiHCl3*, whose pieces stand for it.", "rev-vdW-DF2": [-6.09, 0.0, 4.8, 4.8, 4.8], "r²SCAN+rVV10": [-6.39, 0.0, 4.8, 4.8, 4.8], "optB88-vdW": [-6.3, 0.0, 4.8, 4.8, 4.8], "RPBE": [-5.23, 0.0, 4.8, 4.8, 4.8]}, {"step": "CH2CCHCC* → CHCCHCC* + H*", "times": "2", "values": "as above"}, {"step": "CHCCHCC* → CCCHCC* + H*", "times": "2", "values": "as above"}, {"step": "CCCHCC* → CHCC* + C2*", "times": "2", "values": "as above"}, {"step": "CHCC* → C2* + CH*", "times": "2", "values": "as above"}, {"step": "C2* → 2 C*", "times": "3/2", "rev-vdW-DF2": [1.3, 2.56, -14.0, -9.3, -6.0], "r²SCAN+rVV10": [1.4, 2.66, -15.1, -10.2, -6.8], "optB88-vdW": [1.31, 2.5, -13.4, -8.8, -5.6], "RPBE": [1.6, 2.55, -13.9, -9.2, -5.9], "bonds_at_the_saddle": "C–C 2.31 Å", "log10_prefactor": 13.2}, {"step": "SiH* → Si* + H*", "rev-vdW-DF2": [-0.17, 0.4, 9.0, 9.7, 10.2], "r²SCAN+rVV10": [-0.24, 0.42, 8.8, 9.5, 10.1], "optB88-vdW": [-0.21, 0.41, 8.9, 9.6, 10.1], "RPBE": [-0.25, 0.41, 8.9, 9.6, 10.2], "bonds_at_the_saddle": "Si–H 2.40 Å", "log10_prefactor": 13.2}, {"step": "CH* → C* + H*", "times": "2", "values": "as above"}, {"step": "Cl* + H* → HCl(g)", "times": "3", "note": "No minimum was found for HCl*, whose pieces stand for it.", "rev-vdW-DF2": [2.94, 2.94, -15.9, -10.5, -6.7], "r²SCAN+rVV10": [3.12, 3.12, -17.9, -12.1, -8.1], "optB88-vdW": [3.08, 3.08, -17.5, -11.8, -7.8], "RPBE": [2.57, 2.57, -12.0, -7.2, -3.9], "log10_prefactor": 15.3}, {"step": "C* + O* → CO*", "times": "5", "values": "as above"}, {"step": "CO* → CO(g)", "times": "5", "values": "as above"}, {"step": "2 H* → H2*", "times": "11/2", "values": "as above"}, {"step": "H2* → H2(g)", "times": "11/2", "values": "as above"}, {"step": "Sc* → Sc(s)", "reaction_energy_eV": {"rev-vdW-DF2": -1.38, "r²SCAN+rVV10": -1.45, "optB88-vdW": -1.35, "RPBE": -1.39}}, {"step": "Sc(s) + Si* → ScSi(s)", "reaction_energy_eV": {"rev-vdW-DF2": -1.31, "r²SCAN+rVV10": -1.31, "optB88-vdW": -1.24, "RPBE": -1.1}}]}, {"dose": "H2", "sum": "CCCC* + 9/2 H2(g) + 5/2 C2* → 9/2 C2H2(g)", "steps": [{"step": "CCCC* → 2 C2*", "rev-vdW-DF2": [-0.38, 0.71, 5.3, 6.5, 7.3], "r²SCAN+rVV10": [-0.47, 0.7, 5.4, 6.6, 7.4], "optB88-vdW": [-0.29, 0.87, 3.6, 5.1, 6.2], "RPBE": [-0.1, 1.05, 1.7, 3.5, 4.8], "bonds_at_the_saddle": "C–C 1.92 Å", "log10_prefactor": 12.7}, {"step": "H2(g) → H2*", "times": "9/2", "rev-vdW-DF2": [-0.22, 0.0, 5.8, 5.7, 5.7], "r²SCAN+rVV10": [-0.24, 0.0, 5.8, 5.7, 5.7], "optB88-vdW": [-0.22, 0.0, 5.8, 5.7, 5.7], "RPBE": [-0.05, 0.0, 5.1, 5.2, 5.3]}, {"step": "H2* → 2 H*", "times": "9/2", "rev-vdW-DF2": [-0.55, 0.59, 7.3, 8.2, 8.8], "r²SCAN+rVV10": [-0.62, 0.59, 7.3, 8.1, 8.7], "optB88-vdW": [-0.6, 0.59, 7.3, 8.1, 8.7], "RPBE": [-0.55, 0.64, 6.7, 7.7, 8.3], "bonds_at_the_saddle": "H–H 1.36 Å", "log10_prefactor": 13.3}, {"step": "C2* + H* → CHC*", "times": "9/2", "rev-vdW-DF2": [0.18, 1.01, 2.5, 4.3, 5.6], "r²SCAN+rVV10": [0.22, 1.09, 1.6, 3.6, 5.0], "optB88-vdW": [0.19, 1.08, 1.7, 3.7, 5.1], "RPBE": [0.1, 1.08, 1.7, 3.7, 5.1], "bonds_at_the_saddle": "C–H 1.62 Å", "log10_prefactor": 13.2}, {"step": "CHC* + H* → C2H2*", "times": "9/2", "rev-vdW-DF2": [-0.19, 0.78, 4.8, 6.2, 7.2], "r²SCAN+rVV10": [-0.16, 0.84, 4.1, 5.7, 6.8], "optB88-vdW": [-0.07, 0.82, 4.3, 5.8, 6.9], "RPBE": [-0.09, 0.85, 4.0, 5.5, 6.6], "bonds_at_the_saddle": "C–H 1.70 Å", "log10_prefactor": 13.0}, {"step": "C2H2* → C2H2(g)", "times": "9/2", "rev-vdW-DF2": [2.1, 2.1, -4.8, -1.0, 1.6], "r²SCAN+rVV10": [2.21, 2.21, -6.0, -2.0, 0.8], "optB88-vdW": [2.05, 2.05, -4.3, -0.6, 2.0], "RPBE": [1.4, 1.4, 2.6, 5.1, 6.9], "log10_prefactor": 17.4}]}]}, "competing_reactions": {"fastest_steps_of_each_reactant_and_ligand": {"Sc(acac)3*": [{"step": "Sc(acac)3* → Sc(CH3C(O)CHC(CH2)O)(acac)2* + H*", "values": "as above"}, {"step": "Sc(acac)3* → Sc(acac)2* + acac*", "rev-vdW-DF2": [-0.85, 0.88, 4.7, 6.4, 7.5], "r²SCAN+rVV10": [-0.88, 1.04, 3.1, 5.0, 6.4], "optB88-vdW": [-0.78, 0.9, 4.6, 6.2, 7.4], "RPBE": [-0.73, 0.71, 6.6, 7.9, 8.8], "bonds_at_the_saddle": "Sc–O 3.80 Å", "log10_prefactor": 14.1}, {"step": "Sc(acac)3* + H* → Sc(acac)2* + Hacac*", "rev-vdW-DF2": [-0.1, -14.8, -9.9, -6.4], "r²SCAN+rVV10": [-0.08, 2.81, -16.6, -11.3, -7.6], "optB88-vdW": [0.04, 2.78, -16.3, -11.1, -7.4], "RPBE": [0.09, 2.8, -16.5, -11.3, -7.6], "bonds_at_the_saddle": "Sc–O 4.11 Å, O–H 1.32 Å", "log10_prefactor": 13.4}, {"step": "Sc(acac)3* → Sc(acac)3(g)", "rev-vdW-DF2": [5.42, 5.42, -36.0, -25.8, -18.7], "r²SCAN+rVV10": [5.61, 5.61, -38.0, -27.4, -20.1], "optB88-vdW": [5.84, 5.84, -40.5, -29.5, -21.8], "RPBE": [2.2, 2.2, -1.7, 2.5, 5.4], "log10_prefactor": 21.8}], "H2*": [{"step": "H2* → H2(g)", "values": "as above"}, {"step": "H2* → 2 H*", "values": "as above"}], "acac*": [{"step": "acac* → CH3C(O)CHC(CH2)O* + H*", "rev-vdW-DF2": [-0.48, 0.62, 7.4, 8.3, 9.0], "r²SCAN+rVV10": [-0.55, 0.7, 6.5, 7.6, 8.4], "optB88-vdW": [-0.56, 0.6, 7.6, 8.5, 9.1], "RPBE": [-0.55, 0.67, 6.8, 7.8, 8.6], "bonds_at_the_saddle": "C–H 1.61 Å", "log10_prefactor": 13.7}]}, "the_precursor_alone": {"about": "One dose and purge of the precursor on the clean face at 400 °C, in rev-vdW-DF2's simulation.", "gases_given_off_less_taken_up_per_nm2": {"H2(g)": 1.6, "Sc(acac)3(g)": -1.0}, "left_on_each_nm2": {"Sc(CH3C(O)CHC(CH2)O)(acac)*": 1.0, "CH2C(O)CHC(CH2)O*": 1.0}, "one_of_its_routes": "Sc(acac)3(g) → Sc(CH3C(O)CHC(CH2)O)(acac)* + CH2C(O)CHC(CH2)O* + 3/2 H2(g)", "steps": [{"step": "Sc(acac)3(g) → Sc(acac)3*", "values": "as above"}, {"step": "Sc(acac)3* → Sc(CH3C(O)CHC(CH2)O)(acac)2* + H*", "values": "as above"}, {"step": "Sc(CH3C(O)CHC(CH2)O)(acac)2* → Sc(acac)2* + CH3C(O)CHC(CH2)O*", "values": "as above"}, {"step": "Sc(acac)2* → Sc(CH3C(O)CHC(CH2)O)(acac)* + H*", "values": "as above"}, {"step": "CH3C(O)CHC(CH2)O* → CH2C(O)CHC(CH2)O* + H*", "values": "as above"}, {"step": "2 H* → H2*", "times": "3/2", "values": "as above"}, {"step": "H2* → H2(g)", "times": "3/2", "values": "as above"}]}, "by_thermodynamics": {"about": "Each reactant's most favourable overall reaction by itself or with the film, whatever its rate, among the calculated solids and this network's gases, by rev-vdW-DF2's free energy at 300 °C.", "Sc(acac)3": {"reaction": "27/2 ScSi(s) + Sc(acac)3(g) → 2 Sc2O3(s) + 21/2 ScH2(s) + 27/2 SiC(s) + 3/2 C(s)", "electronic energy, and free energy at 200, 300 and 400 °C with each gas at 1 bar, in eV": {"rev-vdW-DF2": [-24.9, -23.74, -23.03, -22.34], "r²SCAN+rVV10": [-27.72, -26.56, -25.86, -25.16], "optB88-vdW": [-27.28, -26.12, -25.41, -24.72], "RPBE": [-14.41, -13.25, -12.54, -11.85]}, "agreement": "The functionals agree on the sign at 300 °C, where they differ by up to 13.32 eV, or 61% of its mean size."}, "SiHCl3": {"reaction": "ScSi(s) + SiHCl3(g) → ScCl3(s) + 2 Si(s) + 1/2 H2(g)", "electronic energy, and free energy at 200, 300 and 400 °C with each gas at 1 bar, in eV": {"rev-vdW-DF2": [-2.81, -2.22, -2.1, -1.99], "r²SCAN+rVV10": [-3.02, -2.43, -2.31, -2.2], "optB88-vdW": [-3.19, -2.6, -2.48, -2.37], "RPBE": [-1.8, -1.21, -1.09, -0.98]}, "agreement": "The functionals agree on the sign at 300 °C, where they differ by up to 1.39 eV, or 70% of its mean size."}, "H2": "none"}, "decomposition_in_the_gas": {"method": "Single points in Gaussian bases in our DFT code, on PBE0-D3(BJ) structures, for the single steps that a search with the learned potential OrbMol-v2 found likeliest. Saddles have transition-state theory's rates, and bonds that break without one a ceiling, from rejoining at every collision. The rates are for 10 Pa of the vapour in 100 Pa of N2, and are forward ones alone, so less is lost where the products rejoin. Surfaces, chains and routes of several steps aren't counted, and can be far faster. Against 5 measured rates of silanes' and aluminium alkyls' eliminations at high pressure, the rates were off by a mean factor of 18.1 in ωB97M-V, 19.8 in PBE0-D3(BJ) and 86.0 in r²SCAN-D4. As free-energy barriers, in ωB97M-V, 8 differences between them of over 0.2 eV (0.68 on average) were 29% off, and 100% had the right sign. So ωB97M-V missed our pass mark (tenfold, with differences under 50% off and 85% right in sign). No transition metal's rate was checked, nor the slowing at low pressure. These rates aren't in the simulation.", "Sc(acac)3": {"fastest_at_400_°C": "Sc(acac)3 → Sc(CH3C(O)CHC(CH2)O)(acac) + Hacac", "log10 of a ceiling on the calculated channels' forward rate per second at 200, 300 and 400 °C": {"ωB97M-V": [-12.7, -7.0, -3.0], "PBE0-D3(BJ)": [-10.7, -5.3, -1.6], "r²SCAN-D4": [-11.4, -6.0, -2.1], "ωB97M(2)": [-13.0, -7.3, -3.2]}}, "SiHCl3": {"fastest_at_400_°C": "SiHCl3 → SiCl2 + HCl", "log10 of the calculated channels' forward rate per second at 200, 300 and 400 °C": {"ωB97M-V": [-18.0, -12.5, -8.6], "PBE0-D3(BJ)": [-16.2, -11.0, -7.4], "r²SCAN-D4": [-15.6, -10.5, -7.0], "ωB97M(2)": [-18.8, -13.1, -9.2], "CCSD(T)": [-18.4, -12.8, -8.9]}}, "H2": {"fastest_at_400_°C": "H2 → 2 H", "log10 of a ceiling on the calculated channels' forward rate per second at 200, 300 and 400 °C": {"ωB97M-V": [-39.8, -31.6, -25.8], "PBE0-D3(BJ)": [-38.0, -30.1, -24.5], "r²SCAN-D4": [-39.4, -31.3, -25.6], "ωB97M(2)": [-39.8, -31.6, -25.8], "CCSD(T)": [-40.2, -31.9, -26.1]}}}}, "simulated_growth": {"about": "Simulated every 25 °C. Growth is the metal's atoms a nm² in the last cycle, and counts from 0.15. It's unlimited, as in chemical vapour deposition, if it's over 30 or if a dose of the precursor by itself still deposits over a quarter as much after 200 to 1,900 s of it, on the shared steps, which lack any traps or routes that this cycle's add. That deposit may then still be changing, by tenfold or more. What one reactant deposits otherwise is named at about that share, and etching is a net loss of the metal. Such rates assume an endless supply of gas. Self-limited growth needn't be saturated, since the cycle may clear the residues that stop a reactant by itself. A window is where growth is self-limited, the metal's share of the deposit is within 9 at.% of the film's, the precursor doesn't go on depositing with its residues, and no foreign solid is named. One is named only if it's favoured at the end of every dose (in unlimited growth, of the precursor's), among the elements and the incomplete set of compounds, nearly all binary, that were calculated. The face also has to hold over one atom a nm² of each of its foreign elements, even if only in whole ligands, so a solid may be favoured within a window too. Of several, the one that gains most for each of its atoms is named, though another may be more stable. All four functionals put every checked deposition from a halide, a carbonyl or RuO4 too far uphill, by about half of its enthalpy's mean size, so a lack of growth, or etching, may be false even where they agree.", "doubt": "As the precursor lands, a ligand already lets go of much of its hold on the metal, so its binding includes that, and its first barriers aren't those of the whole molecule. Whether a search finds such a form is partly chance, and can make similar precursors' binding differ by over 2 eV. The precursor's carbon has no sink in the model's main runs, so any that stays shuts the face, and limits the growth by assumption. A lack of deposition by the precursor alone, or a window's upper end, is therefore no sign that it's stable. In the other limit, if its carbon can also become graphite with no barrier, which may be too easy, the precursor alone still stops up to 650 °C in rev-vdW-DF2. Other residues, or fragments that don't reach bare C, can still shut the face, so that is no sign of stability either. Near or below the simulated amounts of O*, DFT's layers rebuild the face or react, so their saturation is unsure, and a real face may go on reacting.", "rev-vdW-DF2": {"outcomes": {"50 °C": "no growth of ScSi, with solid ScCl3 favoured", "75 to 125 °C": "no growth of ScSi, with solid SiC favoured", "150 to 300 °C": "no growth of ScSi, with solid C favoured", "325 to 350 °C": "no growth of ScSi, with solid Sc2O3 favoured", "375 °C": "no growth of ScSi, with solid C favoured", "400 to 525 °C": "no growth of ScSi, with solid Sc2O3 favoured", "550 °C": "self-limited growth, with solid Sc2O3 favoured", "575 to 650 °C": "self-limited growth, with solid C favoured"}, "°C": [100, 150, 200, 250, 300, 350, 400], "Sc in a cycle": [0, 0, 0, 0, 0, 0, 0], "Si in a cycle": [0, 0, 0, 0, 0, 0, 0], "Sc from the precursor alone, with no sink for its carbon": [0, 0, 0, 0, 0, 0, 0], "Sc from the precursor alone, if its residues can form solids, and its carbon graphite, with no barrier": [0, 0, 0, 0, 0, 0, 0], "still_changing_in_the_last_cycle": "450 to 475 °C", "C left in broken ligands by its first dose": [10, 10, 10, 10, 10, 10, 10], "at_400_°C_where_the_cycles_give_no_growth": {"left_on_each_nm2": {"Cl*": 6.8, "O*": 1.9, "Sc(CH3C(O)CHC(CH2)O)(acac)*": 1.3}, "most_limiting_step": "The face is still slowly filling with O, of which the doses remove less than they bring."}}, "r²SCAN+rVV10": {"outcomes": {"50 °C": "no growth of ScSi, with solid ScCl3 favoured", "75 °C": "no growth of ScSi, with solid Sc2O3 favoured", "100 to 175 °C": "no growth of ScSi, with solid SiC favoured", "200 to 225 °C": "no growth of ScSi, with solid C favoured", "250 °C": "no growth of ScSi, with solid SiC favoured", "275 to 300 °C": "no growth of ScSi, with solid C favoured", "325 to 350 °C": "no growth of ScSi, with solid SiC favoured", "375 °C": "no growth of ScSi, with solid Sc2O3 favoured", "400 to 450 °C": "no growth of ScSi, with solid SiC favoured", "475 to 550 °C": "no growth of ScSi, with solid Sc2O3 favoured", "575 °C": "no growth of ScSi, with solid SiC favoured", "600 °C": "self-limited growth, with solid SiC favoured", "625 to 650 °C": "self-limited growth, with solid C favoured"}, "°C": [100, 150, 200, 250, 300, 350, 400], "Sc in a cycle": [0, 0, 0, 0, 0, 0, 0], "Si in a cycle": [0, 0, 0, 0, 0, 0, 0], "Sc from the precursor alone, with no sink for its carbon": [0, 0, 0, 0, 0, 0, 0], "Sc from the precursor alone, if its residues can form solids, and its carbon graphite, with no barrier": [0, 0, 0, 0, 0, 0, 0], "still_changing_in_the_last_cycle": "525 to 550 °C", "C left in broken ligands by its first dose": [10, 10, 10, 10, 10, 10, 10], "at_400_°C_where_the_cycles_give_no_growth": {"left_on_each_nm2": {"Cl*": 6.5, "O*": 2.3, "Sc(CH3C(O)CHC(CH2)O)(acac)*": 1.2, "Si*": 0.66}, "most_limiting_step": "Sc(CH3C(O)CHC(CH2)O)* → Sc* + CH3C(O)CHC(CH2)O*, in the dose and purge of SiHCl3. Its barrier on the bare face is 1.96 eV. Made ten times faster both ways, it raises the growth a few cycles later from 1.2e-05 to 5.1e-05, the most of 2 tried that pile up no residue. Over the last 20 of 200 more cycles the mean growth is 5.1e-05 with that haste, and 1.2e-05 without. It makes a bare adatom, which real growth may not need."}}, "optB88-vdW": {"outcomes": {"50 to 75 °C": "no growth of ScSi, with solid Sc2O3 favoured", "100 to 150 °C": "no growth of ScSi, with solid SiC favoured", "175 to 325 °C": "no growth of ScSi, with solid C favoured", "350 °C": "no growth of ScSi, with solid Sc2O3 favoured", "375 °C": "no growth of ScSi, with solid C favoured", "400 to 525 °C": "no growth of ScSi, with solid Sc2O3 favoured", "550 °C": "self-limited growth, with solid Sc2O3 favoured", "575 °C": "no growth of ScSi, with solid C favoured", "600 to 650 °C": "self-limited growth, with solid C favoured"}, "°C": [100, 150, 200, 250, 300, 350, 400], "Sc in a cycle": [0, 0, 0, 0, 0, 0, 0], "Si in a cycle": [0, 0, 0, 0, 0, 0, 0], "Sc from the precursor alone, with no sink for its carbon": [0, 0, 0, 0, 0, 0, 0], "Sc from the precursor alone, if its residues can form solids, and its carbon graphite, with no barrier": [0, 0, 0, 0, 0, 0, 0], "still_changing_in_the_last_cycle": "450 °C", "C left in broken ligands by its first dose": [10, 10, 10, 10, 10, 10, 10], "at_400_°C_where_the_cycles_give_no_growth": {"left_on_each_nm2": {"Cl*": 6.9, "O*": 2.0, "Sc(CH3C(O)CHC(CH2)O)(acac)*": 1.2}, "most_limiting_step": "The face is still slowly filling with O, of which the doses remove less than they bring."}}, "RPBE": {"outcomes": {"50 °C": "no growth of ScSi", "75 to 300 °C": "no growth of ScSi, with solid SiC favoured", "325 to 550 °C": "no growth of ScSi, with solid Sc2O3 favoured", "575 to 600 °C": "etching, with solid Sc2O3 favoured", "625 °C": "etching", "650 °C": "no growth of ScSi"}, "°C": [100, 150, 200, 250, 300, 350, 400], "Sc in a cycle": [0, 0, 0, 0, 0, 0, 0], "Si in a cycle": [0, 0, 0, 0, 0, 0, 0], "Sc from the precursor alone, with no sink for its carbon": [0, 0, 0, 0, 0, 0, 0], "Sc from the precursor alone, if its residues can form solids, and its carbon graphite, with no barrier": [0, 0, 0, 0, 0, 0, 0], "C left in broken ligands by its first dose": [10, 10, 10, 10, 10, 9.9, 9.3], "at_400_°C_where_the_cycles_give_no_growth": {"left_on_each_nm2": {"Cl*": 3.2, "O*": 1.4, "Sc(CH3C(O)CHC(CH2)O)(acac)*": 1.3, "Si*": 0.52}, "most_limiting_step": "Sc(CH3C(O)CHC(CH2)O)(acac)* → Sc(acac)* + CH3C(O)CHC(CH2)O*, in the dose and purge of SiHCl3. Its barrier on the bare face is 2.55 eV. Made ten times faster both ways, it raises the growth a few cycles later from 2.9e-05 to 0.00027, the most of 2 tried that pile up no residue. Over the last 20 of 200 more cycles the mean growth is 0.00026 with that haste, and 2.9e-05 without."}}, "rev-vdW-DF2, if every adsorbate crowds every other": {"50 to 100 °C": "no growth of ScSi, with solid Sc2O3 favoured", "125 to 150 °C": "no growth of ScSi, with solid SiC favoured", "175 to 375 °C": "no growth of ScSi, with solid C favoured", "400 to 425 °C": "no growth of ScSi, with solid SiC favoured", "450 to 525 °C": "no growth of ScSi, with solid Sc2O3 favoured", "550 °C": "self-limited growth, with solid Sc2O3 favoured", "575 to 600 °C": "no growth of ScSi, with solid Sc2O3 favoured", "625 to 650 °C": "no growth of ScSi"}, "rev-vdW-DF2, if a metal atom can join or leave the film with one halogen, as at a kink": {"50 °C": "no growth of ScSi, with solid ScCl3 favoured", "75 to 125 °C": "no growth of ScSi, with solid SiC favoured", "150 to 300 °C": "no growth of ScSi, with solid C favoured", "325 to 350 °C": "no growth of ScSi, with solid Sc2O3 favoured", "375 °C": "no growth of ScSi, with solid C favoured", "400 to 450 °C": "no growth of ScSi, with solid Sc2O3 favoured", "475 to 525 °C": "etching, with solid Sc2O3 favoured", "550 °C": "no growth of ScSi, with solid Sc2O3 favoured", "575 to 600 °C": "no growth of ScSi, with solid C favoured", "625 to 650 °C": "etching, with solid C favoured"}}, "one_simulated_cycle": {"about": "Cycle 100 of rev-vdW-DF2's simulation at 550 °C, on each nm². Only the largest amounts are given.", "doses": [{"dose": "Sc(acac)3", "gases_given_off_less_taken_up": {"H2(g)": 4.4, "CO(g)": 1.3, "Sc(acac)3(g)": -0.54, "ScCl3(g)": 0.01, "CH3C(O)CHCCH2(g)": 0.0087}, "left_after_its_purge": {"O*": 6.9, "Cl*": 3.2, "CCCC*": 1.3, "C2*": 0.27, "ScCl3*": 0.25, "Sc(CH3C(O)CHC(CH2)O)(acac)*": 0.19}, "change_in_solids": {"ScSi(s)": -0.027, "Sc5Si3(s)": 0.023}}, {"dose": "SiHCl3", "gases_given_off_less_taken_up": {"SiHCl3(g)": -25000, "SiCl2(g)": 25000, "HCl(g)": 25000, "H2(g)": 19, "SiCl4(g)": 16, "CO(g)": 0.7, "ScCl3(g)": 0.25}, "left_after_its_purge": {"O*": 7.0, "Cl*": 6.8, "CCCC*": 1.5, "C2*": 0.48}, "change_in_solids": {"ScSi(s)": 0.3, "Sc5Si3(s)": -0.023}}, {"dose": "H2", "gases_given_off_less_taken_up": {"H2(g)": -4.0, "HCl(g)": 2.9, "C2H2(g)": 2.3, "CO(g)": 1.2, "CH4(g)": 0.099, "C2H4(g)": 0.038, "CH3CCH(g)": 0.0079}, "left_after_its_purge": {"O*": 5.8, "Cl*": 4.0, "C2*": 0.51}, "change_in_solids": {}}]}, "simulated_window_up_to_400_°C": {"rev-vdW-DF2": "none", "r²SCAN+rVV10": "none", "optB88-vdW": "none", "RPBE": "none", "agreement": "No functional has one.", "rev-vdW-DF2, if every adsorbate crowds every other": "none", "rev-vdW-DF2, if the steps whose tops weren't found have no barrier": "none", "rev-vdW-DF2, if a metal atom can join or leave the film with one halogen, as at a kink": "none"}}